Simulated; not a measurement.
{"formula": "NaCu2HgF8", "space_group": "I422", "property": "plasma frequency and Fermi velocity", "method": {"name": "r²SCAN", "program": "The DFT code and BoltzTraP2 26.3.1", "known_error": "In our tests on 28 metals, its plasma frequencies missed the measured ones by 13% in the median and were mostly too high, most of all in the magnets Fe and FeSn, at 1.7 and 2.6 times the measured."}, "notes": ["BoltzTraP2 interpolated the bands from 330 irreducible k-points. The sums over the Fermi surface are at 300 K, without spin–orbit coupling. The plasma frequency is Drude's, unscreened. All electrons are taken to have one mean free path λ, which isn't calculated. Correlations that make electrons heavier are left out.", "These are the figures of the magnetic order that is given, and can change much with that order.", "The remaining notes are on the crystal's structure and ground state.", "Without a U, r²SCAN can turn an insulating oxide or halide with moments into a metal.", "r²SCAN can give a metal moments that are too large, or that the real one lacks, and can choose the wrong order."], "structure": {"cell": {"a": 5.401, "c": 10.186}, "sites": [["Na", "2a", 0, 0, 0], ["Cu", "4d", 0, 0.5, 0.25], ["Hg", "2b", 0, 0, 0.5], ["F", "16k", 0.1707, 0.3279, 0.6259]], "relaxed_in": "r²SCAN", "starting_structure": "a calculated one, made by putting other elements into a structure from the Materials Project or the Crystallography Open Database and relaxing it with the learned potential PET-OMat"}, "values": {"plasma_frequency_eV": 0.92, "rms_fermi_velocity_1e5_m_per_s": 0.98, "resistivity_times_mean_free_path_1e-16_ohm_m2": 60.8, "lowest_plasma_frequency_eV": 0.74, "highest_plasma_frequency_eV": 1.21, "resistivity_times_mean_free_path_along_best_axis_1e-16_ohm_m2": 40.8, "resistivity_times_mean_free_path_along_worst_axis_1e-16_ohm_m2": 80.6, "spin_polarisation_of_current_percent": 100}, "ground_state": {"method": "r²SCAN", "program": "dft", "energy_above_hull_meV_per_atom": 31, "magnetic_order": "ferromagnetic"}, "notes_on_the_results": {"notes": ["The plasma frequency is 0.74 eV in the ab plane and 1.21 along c, with a root mean square of 0.92.", "The resistivity times λ is 80.6 × 10⁻¹⁶ Ω m² in the ab plane and 40.8 along c, with a harmonic mean of 60.8.", "The mean plasma frequency is 0.92 eV for the majority spin and 0.00 eV for the minority spin, which add in squares. In these sums the two spins have 0.42 and 0.00 states per eV and atom. With one relaxation time, the current's spin polarisation is 100%, in favour of the majority spin.", "The remaining notes are on the crystal's structure and ground state.", "The ground state's Fermi level lies about 0.2 eV above a gap of about 0.6 eV, with 1 electron between them for every 12 atoms, and about 0.3 eV below a gap of about 0.9 eV, with 1 hole between them for every 12 atoms."]}, "run_times": {"this_property": ["r²SCAN single point with band energies, 5 runs (12 atoms, 1,024 k-points, spin-polarised): from 27 s (bands at 320 k-points) to 85 s (bands at 330 k-points) on 16 vCPUs, summing to 4.4 min.", "BoltzTraP2, band interpolation and Boltzmann transport, 3 runs (12 atoms, 2 bands): from 3 s (66 irreducible k-points) to 3 s (330 irreducible k-points) on 4 vCPUs (AMD EPYC), summing to 9 s.", "Together these used 72 vCPU-minutes."]}}